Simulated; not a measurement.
{"material": "Pnma NiSi(011) on Fm-3m NiSi₂(111)", "family": "joints between two conductors", "design": {"substrate": "NiSi2", "film": "NiSi", "fit": 1}, "method": "One abrupt interface between two stoichiometric slabs in vacuum, at 0 K, with the film strained to the substrate. Indices are on the axes of each space group's standard setting. Each crystal was relaxed beforehand in r²SCAN+rVV10 in VASP. The learned potential PET-MAD ranked its faces and endings, and with D3 chose the arrangement, and but for magnetic metals and some other magnets set the film's thinning and inner displacements and each slab's far face, which DFT holds as they are. r²SCAN+rVV10 in our DFT code (PAW, 480 eV, dipole correction) relaxed up to 6 Å on each side of the interface, and the same atoms of each slab alone, for up to three pairs of endings. The values are those of the pair with the highest work of separation less the cost of its two cuts, which is the potential's less what the bare slabs gain in DFT.", "check_against_measurements": {"summary": "The works were compared with published values for 30 pairs. The 6 pairs of solid elements, whose values rest on estimated surface energies, were 0.27 J/m² off (root mean square), but the 24 of a metal on a carbide, nitride or boride, mostly measured as liquid drops and then raised by 28% (the median by which the solid metals' calculated surface energies exceed their liquids' measured surface tensions), were 1.3 J/m² too high on average, and their differences hardly beat predicting none (1.15 against 1.26 J/m²). The work functions of 41 faces, nearly all of elements, were 0.31 eV off, and 0.11 eV too low on average. Works between other compounds, and the distance, are unchecked. About a fifth of the library was added after this comparison: most of its magnets, ordered alloys and semimetals, every crystal of over 24 atoms, and those with Pr, Nd or a noble gas.", "properties": {"work of separation": {"bar": "missed, with an error in a change of 1.18 J/m², against a bar of 0.45 and 1.44 for predicting no change", "least_change_taken_as_resolved": "1.45 J/m²"}, "contact potential": {"bar": "missed, with an error in a change of 0.41 eV, against a bar of 0.30 and 0.82 for predicting no change", "least_change_taken_as_resolved": "0.45 eV"}}}, "warnings": ["Nothing tests how far the two crystals would react in time, or whether this interface could be grown. Other faces, endings or oxygen contents can give very different values."], "substrate": {"formula": "NiSi2", "space_group": "Fm-3m", "lattice_lengths_A": [5.375, 5.375, 5.375], "face": "(111)", "cells_in_the_ending": 1, "outer_planes_before_relaxing": "Si, Ni at 0.8 Å, Si at 1.6 Å", "on_the_relaxed_bare_face": "each element's outermost atom lies at a depth of 0.0 Å for Si and 0.7 Å for Ni", "bare_work_function_eV": 4.65}, "film": {"formula": "NiSi", "space_group": "Pnma", "lattice_lengths_A": [5.109, 3.329, 5.567], "face": "(011)", "cells_in_the_ending": 1, "outer_planes_before_relaxing": "Si₂, Ni₂ at 0.8 Å, Ni₂ at 1.1 Å, Si₂ at 1.9 Å", "on_the_relaxed_bare_face": "each element's outermost atom lies at a depth of 0.0 Å for Si and 0.8 Å for Ni", "note": "The lattice lengths are the unstrained crystal's, and the bare levels the strained film's.", "bare_work_function_eV": 4.75}, "fit": "3 cells of NiSi(011) on 8 of NiSi₂(111), with [01-1] along [1-21], in 100.1 Å² and 216 atoms; the film is strained by +1.5% and −0.8% in the plane and +0.1% along its normal", "values": {"work_of_separation_J_per_m2": 2.47, "shortest_distance_across_A": 2.3, "contact_potential_eV": 0.1}, "standard_errors": {}, "definitions": {"work_of_separation_J_per_m2": "The energy to part the interface into two relaxed slabs, with the film still strained.", "shortest_distance_across_A": "The shortest distance between an atom of the substrate and one of the film.", "contact_potential_eV": "The film's work function less the substrate's, on the bare faces that join."}, "search": ["the learned potential PET-MAD, with D3's dispersion, relaxed 32 placings, and has a work of separation of 2.86 J/m² for this one", "NiSi₂ ends, before relaxing and in one cell of its face, in Si, Ni at 0.8 Å, Si at 1.6 Å", "NiSi ends, before relaxing and in one cell of its face, in Si₂, Ni₂ at 0.8 Å, Ni₂ at 1.1 Å, Si₂ at 1.9 Å"], "other_endings": [], "bonding": "shortest distance across 2.30 Å (Ni–Si, the film's atom first); contacts within 1.17 times their covalent radii and 0.7 Å of both atoms' shortest: Ni–Si 10.0 per nm² at 2.30–2.52 Å, Si–Ni 6.0 per nm² at 2.32–2.57 Å, Si–Si 6.0 per nm² at 2.32–2.52 Å", "structure": {"cell_A": [[0.0, 6.582, 0.0], [-15.201, 0.0, 0.0], [0.0, 0.0, 38.4]], "symbols": "Si Ni Si Si Ni Si Si Ni Si Si Ni Si Si Ni Si Si Ni Si Si Ni Si Si Ni Si Si Ni Si Si Ni Si Si Ni Si Si Ni Si Si Ni Si Si Ni Si Si Ni Si Si Ni Si Si Ni Si Si Ni Si Si Ni Si Si Ni Si Si Ni Si Si Ni Si Si Ni Si Si Ni Si Si Ni Si Si Ni Si Si Ni Si Si Ni Si Si Ni Si Si Ni Si Si Ni Si Si Ni Si Si Si Ni Ni Ni Ni Si Si Si Si Ni Ni Ni Ni Si Si Si Si Ni Ni Ni Ni Si Si Si Si Ni Ni Ni Ni Si Si Si Si Ni Ni Ni Ni Si Si Si Si Ni Ni Ni Ni Si Si Si Si Ni Ni Ni Ni Si Si Si Si Ni Ni Ni Ni Si Si Si Si Ni Ni Ni Ni Si Si Si Si Ni Ni Ni Ni Si Si Si Si Ni Ni Ni Ni Si Si Si Si Ni Ni Ni Ni Si Si Si Si Ni Ni Ni Ni Si Si Si Si Ni Ni Ni Ni Si Si Si Si Ni Ni Ni Ni Si Si", "substrate_atoms": 96, "positions_from_the_learned_potential_A": [[-11.4, 2.2, 6.59], [-11.4, 0.0, 7.35], [-9.5, 1.1, 8.07], [-11.4, 0.0, 9.63], [-9.5, 1.1, 10.43], [-11.4, 2.2, 11.18], [-9.5, 1.09, 12.73], [-11.38, 2.18, 13.51], [-11.39, 0.02, 14.35], [-11.38, 2.2, 15.89], [-11.39, 0.05, 16.74], [-9.29, 1.15, 17.37], [-13.3, 5.49, 6.59], [-13.3, 3.3, 7.35], [-11.4, 4.39, 8.07], [-13.3, 3.29, 9.63], [-11.4, 4.39, 10.43], [-13.3, 5.49, 11.18], [-11.4, 4.38, 12.73], [-13.28, 5.51, 13.49], [-13.29, 3.29, 14.17], [-13.27, 5.56, 15.82], [-13.3, 3.31, 16.37], [-11.61, 4.45, 17.37], [-7.6, 2.2, 6.59], [-7.6, 0.0, 7.35], [-5.7, 1.1, 8.07], [-7.6, 0.0, 9.63], [-5.7, 1.1, 10.43], [-7.6, 2.2, 11.18], [-5.7, 1.1, 12.74], [-7.62, 2.22, 13.49], [-7.61, 0.0, 14.17], [-7.64, 2.27, 15.82], [-7.6, 0.01, 16.37], [-5.85, 1.1, 17.24], [-9.5, 5.49, 6.59], [-9.5, 3.3, 7.35], [-7.6, 4.39, 8.07], [-9.5, 3.29, 9.63], [-7.6, 4.39, 10.43], [-9.5, 5.49, 11.18], [-7.62, 4.4, 12.73], [-9.53, 5.47, 13.51], [-9.52, 3.31, 14.35], [-9.53, 5.49, 15.89], [-9.51, 3.34, 16.74], [-7.55, 4.57, 17.56], [-3.8, 2.2, 6.59], [-3.8, 0.0, 7.35], [-1.9, 1.1, 8.07], [-3.8, 0.0, 9.63], [-1.9, 1.1, 10.43], [-3.8, 2.2, 11.18], [-1.91, 1.08, 12.74], [-3.8, 2.18, 13.53], [-3.81, 6.57, 14.3], [-3.78, 2.17, 15.88], [-3.88, 6.55, 16.62], [-1.95, 1.02, 17.39], [-5.7, 5.49, 6.59], [-5.7, 3.3, 7.35], [-3.8, 4.39, 8.07], [-5.7, 3.29, 9.63], [-3.8, 4.39, 10.43], [-5.7, 5.49, 11.18], [-3.79, 4.38, 12.74], [-5.7, 5.48, 13.47], [-5.71, 3.3, 14.24], [-5.73, 5.45, 15.79], [-5.71, 3.28, 16.51], [-3.75, 4.31, 17.39], [-0.0, 2.2, 6.59], [-0.0, 0.0, 7.35], [-13.3, 1.1, 8.07], [-0.0, 0.0, 9.63], [-13.3, 1.1, 10.43], [-0.0, 2.2, 11.18], [-13.29, 1.11, 12.73], [-0.01, 2.19, 13.47], [-15.2, 0.01, 14.24], [-15.17, 2.16, 15.79], [-15.19, 6.58, 16.51], [-13.35, 1.28, 17.56], [-1.9, 5.49, 6.59], [-1.9, 3.3, 7.35], [-0.0, 4.39, 8.07], [-1.9, 3.29, 9.63], [-0.0, 4.39, 10.43], [-1.9, 5.49, 11.18], [-15.2, 4.4, 12.74], [-1.91, 5.47, 13.52], [-1.89, 3.28, 14.3], [-1.92, 5.46, 15.88], [-1.82, 3.25, 16.62], [-15.05, 4.39, 17.24], [-3.24, 6.29, 31.81], [-2.45, 3.0, 31.81], [-4.12, 1.68, 31.09], [-6.65, 4.97, 31.09], [-4.05, 4.35, 30.86], [-1.65, 1.06, 30.86], [-5.05, 6.3, 30.18], [-5.72, 3.01, 30.18], [-3.18, 1.21, 29.11], [-2.52, 4.5, 29.11], [-4.17, 3.16, 28.38], [-6.6, 6.45, 28.38], [-4.09, 5.89, 28.05], [-1.61, 2.6, 28.05], [-5.04, 1.25, 27.28], [-5.73, 4.55, 27.27], [-3.2, 2.87, 26.32], [-2.5, 6.16, 26.32], [-4.16, 4.84, 25.54], [-6.61, 1.54, 25.55], [-4.08, 0.97, 25.2], [-1.62, 4.26, 25.2], [-5.03, 2.93, 24.43], [-5.74, 6.22, 24.43], [-3.21, 4.57, 23.48], [-2.5, 1.28, 23.49], [-4.17, 6.53, 22.73], [-6.63, 3.21, 22.69], [-4.08, 2.66, 22.42], [-1.62, 5.95, 22.42], [-5.06, 4.61, 21.65], [-5.75, 1.32, 21.63], [-3.19, 6.21, 20.7], [-2.51, 2.92, 20.7], [-4.15, 1.59, 20.03], [-6.56, 4.91, 19.74], [-4.04, 4.27, 19.65], [-1.66, 0.98, 19.65], [-4.77, 6.26, 18.87], [-5.65, 3.01, 18.82], [-8.31, 6.29, 31.81], [-7.52, 3.0, 31.81], [-9.19, 1.68, 31.09], [-11.72, 4.97, 31.09], [-9.12, 4.35, 30.86], [-6.72, 1.06, 30.86], [-10.12, 6.3, 30.18], [-10.79, 3.01, 30.18], [-8.25, 1.21, 29.11], [-7.58, 4.5, 29.11], [-9.24, 3.16, 28.38], [-11.67, 6.45, 28.38], [-9.16, 5.89, 28.05], [-6.68, 2.6, 28.05], [-10.11, 1.25, 27.28], [-10.8, 4.55, 27.27], [-8.27, 2.87, 26.32], [-7.57, 6.16, 26.32], [-9.22, 4.84, 25.54], [-11.68, 1.54, 25.55], [-9.15, 0.97, 25.2], [-6.69, 4.26, 25.2], [-10.09, 2.93, 24.43], [-10.81, 6.22, 24.43], [-8.29, 4.55, 23.45], [-7.6, 1.26, 23.46], [-9.23, 6.5, 22.65], [-11.67, 3.21, 22.65], [-9.15, 2.65, 22.33], [-6.71, 5.93, 22.37], [-10.09, 4.6, 21.53], [-10.81, 1.31, 21.53], [-8.19, 6.24, 20.56], [-7.52, 2.91, 20.55], [-9.18, 1.57, 19.78], [-11.73, 4.86, 19.78], [-9.04, 4.31, 19.44], [-6.56, 1.0, 19.49], [-10.16, 6.23, 18.91], [-10.74, 2.93, 18.91], [-13.38, 6.29, 31.81], [-12.59, 3.0, 31.81], [-14.25, 1.68, 31.09], [-1.58, 4.97, 31.09], [-14.19, 4.35, 30.86], [-11.78, 1.06, 30.86], [-15.18, 6.3, 30.18], [-0.65, 3.01, 30.18], [-13.32, 1.21, 29.11], [-12.65, 4.5, 29.11], [-14.3, 3.16, 28.38], [-1.53, 6.45, 28.38], [-14.22, 5.89, 28.05], [-11.74, 2.6, 28.05], [-15.17, 1.25, 27.28], [-0.66, 4.55, 27.27], [-13.34, 2.87, 26.32], [-12.63, 6.16, 26.32], [-14.29, 4.84, 25.54], [-1.55, 1.54, 25.55], [-14.22, 0.97, 25.2], [-11.75, 4.26, 25.2], [-15.16, 2.93, 24.43], [-0.67, 6.22, 24.43], [-13.31, 4.55, 23.46], [-12.61, 1.25, 23.45], [-14.27, 6.5, 22.69], [-1.54, 3.24, 22.73], [-14.19, 2.64, 22.38], [-11.75, 5.94, 22.33], [-15.15, 4.61, 21.63], [-0.64, 1.32, 21.65], [-13.38, 6.2, 20.55], [-12.72, 2.95, 20.56], [-14.34, 1.61, 19.74], [-1.55, 4.88, 20.03], [-14.34, 4.29, 19.5], [-11.86, 1.01, 19.44], [-0.05, 6.3, 18.82], [-0.93, 2.97, 18.87]], "relaxed_positions_A": [[-11.4, 2.2, 6.59], [-11.4, 0.0, 7.35], [-9.5, 1.1, 8.07], [-11.4, 0.0, 9.63], [-9.5, 1.1, 10.43], [-11.4, 2.2, 11.18], [-9.5, 1.08, 12.73], [-11.37, 2.16, 13.51], [-11.39, 0.0, 14.38], [-11.36, 2.18, 15.89], [-11.4, 0.03, 16.76], [-9.32, 1.13, 17.37], [-13.3, 5.49, 6.59], [-13.3, 3.3, 7.35], [-11.4, 4.39, 8.07], [-13.3, 3.29, 9.63], [-11.4, 4.39, 10.43], [-13.3, 5.49, 11.18], [-11.4, 4.37, 12.73], [-13.28, 5.51, 13.49], [-13.3, 3.28, 14.18], [-13.26, 5.55, 15.83], [-13.28, 3.3, 16.38], [-11.58, 4.42, 17.37], [-7.6, 2.2, 6.59], [-7.6, 0.0, 7.35], [-5.7, 1.1, 8.07], [-7.6, 0.0, 9.63], [-5.7, 1.1, 10.43], [-7.6, 2.2, 11.18], [-5.7, 1.1, 12.76], [-7.62, 2.22, 13.49], [-7.61, -0.01, 14.18], [-7.64, 2.26, 15.83], [-7.62, 0.0, 16.38], [-5.88, 1.09, 17.27], [-9.5, 5.49, 6.59], [-9.5, 3.3, 7.35], [-7.6, 4.39, 8.07], [-9.5, 3.29, 9.63], [-7.6, 4.39, 10.43], [-9.5, 5.49, 11.18], [-7.61, 4.39, 12.73], [-9.53, 5.46, 13.51], [-9.52, 3.29, 14.38], [-9.54, 5.47, 15.89], [-9.5, 3.32, 16.76], [-7.58, 4.58, 17.6], [-3.8, 2.2, 6.59], [-3.8, 0.0, 7.35], [-1.9, 1.1, 8.07], [-3.8, 0.0, 9.63], [-1.9, 1.1, 10.43], [-3.8, 2.2, 11.18], [-1.92, 1.09, 12.74], [-3.79, 2.19, 13.55], [-3.82, 6.57, 14.34], [-3.78, 2.19, 15.92], [-3.89, 6.56, 16.67], [-1.95, 1.03, 17.45], [-5.7, 5.49, 6.59], [-5.7, 3.3, 7.35], [-3.8, 4.39, 8.07], [-5.7, 3.29, 9.63], [-3.8, 4.39, 10.43], [-5.7, 5.49, 11.18], [-3.79, 4.38, 12.74], [-5.69, 5.48, 13.47], [-5.71, 3.29, 14.28], [-5.74, 5.45, 15.81], [-5.72, 3.29, 16.56], [-3.75, 4.32, 17.45], [-0.0, 2.2, 6.59], [-0.0, 0.0, 7.35], [-13.3, 1.1, 8.07], [-0.0, 0.0, 9.63], [-13.3, 1.1, 10.43], [-0.0, 2.2, 11.18], [-13.29, 1.1, 12.73], [-0.02, 2.18, 13.47], [-15.19, 0.0, 14.28], [-15.17, 2.16, 15.81], [-15.18, 6.58, 16.56], [-13.32, 1.29, 17.6], [-1.9, 5.49, 6.59], [-1.9, 3.3, 7.35], [-0.0, 4.39, 8.07], [-1.9, 3.29, 9.63], [-0.0, 4.39, 10.43], [-1.9, 5.49, 11.18], [-15.21, 4.4, 12.76], [-1.91, 5.48, 13.55], [-1.88, 3.28, 14.34], [-1.92, 5.48, 15.92], [-1.81, 3.27, 16.67], [-15.02, 4.38, 17.27], [-3.25, 6.28, 31.9], [-2.45, 2.98, 31.91], [-4.12, 1.67, 31.19], [-6.65, 4.95, 31.19], [-4.05, 4.33, 30.96], [-1.65, 1.04, 30.95], [-5.05, 6.29, 30.27], [-5.72, 3.0, 30.28], [-3.18, 1.19, 29.2], [-2.52, 4.48, 29.2], [-4.17, 3.14, 28.47], [-6.6, 6.43, 28.47], [-4.09, 5.88, 28.15], [-1.61, 2.59, 28.15], [-5.04, 1.24, 27.37], [-5.73, 4.53, 27.37], [-3.2, 2.86, 26.42], [-2.5, 6.15, 26.42], [-4.16, 4.82, 25.64], [-6.61, 1.53, 25.64], [-4.08, 0.96, 25.3], [-1.62, 4.25, 25.3], [-5.03, 2.92, 24.52], [-5.74, 6.21, 24.52], [-3.21, 4.58, 23.56], [-2.49, 1.29, 23.57], [-4.17, 6.55, 22.82], [-6.64, 3.23, 22.78], [-4.09, 2.67, 22.49], [-1.61, 5.96, 22.49], [-5.07, 4.62, 21.72], [-5.75, 1.32, 21.7], [-3.2, 6.23, 20.78], [-2.5, 2.94, 20.78], [-4.15, 1.61, 20.09], [-6.55, 4.93, 19.82], [-4.05, 4.29, 19.72], [-1.65, 0.99, 19.73], [-4.76, 6.3, 18.92], [-5.66, 3.03, 18.87], [-8.31, 6.28, 31.9], [-7.52, 2.98, 31.91], [-9.19, 1.67, 31.19], [-11.72, 4.95, 31.19], [-9.12, 4.33, 30.96], [-6.72, 1.04, 30.95], [-10.12, 6.29, 30.27], [-10.79, 3.0, 30.28], [-8.25, 1.19, 29.2], [-7.59, 4.48, 29.2], [-9.24, 3.14, 28.47], [-11.67, 6.43, 28.47], [-9.16, 5.88, 28.15], [-6.68, 2.59, 28.15], [-10.11, 1.24, 27.37], [-10.8, 4.53, 27.37], [-8.27, 2.86, 26.42], [-7.57, 6.15, 26.42], [-9.22, 4.82, 25.64], [-11.68, 1.53, 25.64], [-9.15, 0.96, 25.3], [-6.69, 4.25, 25.3], [-10.1, 2.92, 24.52], [-10.81, 6.21, 24.52], [-8.3, 4.57, 23.53], [-7.59, 1.27, 23.55], [-9.23, 6.52, 22.72], [-11.67, 3.23, 22.72], [-9.15, 2.66, 22.41], [-6.71, 5.94, 22.46], [-10.09, 4.62, 21.59], [-10.81, 1.33, 21.59], [-8.18, 6.28, 20.63], [-7.51, 2.94, 20.63], [-9.18, 1.62, 19.84], [-11.73, 4.91, 19.84], [-9.03, 4.32, 19.53], [-6.55, 1.03, 19.57], [-10.15, 6.26, 18.97], [-10.75, 2.97, 18.97], [-13.38, 6.28, 31.9], [-12.59, 2.98, 31.91], [-14.25, 1.67, 31.19], [-1.58, 4.95, 31.19], [-14.19, 4.33, 30.96], [-11.78, 1.04, 30.95], [-15.18, 6.29, 30.27], [-0.65, 3.0, 30.28], [-13.32, 1.19, 29.2], [-12.65, 4.48, 29.2], [-14.3, 3.14, 28.47], [-1.53, 6.43, 28.47], [-14.22, 5.88, 28.15], [-11.75, 2.59, 28.15], [-15.17, 1.24, 27.37], [-0.66, 4.53, 27.37], [-13.34, 2.86, 26.42], [-12.63, 6.15, 26.42], [-14.29, 4.82, 25.64], [-1.55, 1.53, 25.64], [-14.22, 0.96, 25.3], [-11.76, 4.25, 25.3], [-15.16, 2.92, 24.52], [-0.67, 6.21, 24.52], [-13.31, 4.56, 23.55], [-12.61, 1.28, 23.54], [-14.27, 6.52, 22.78], [-1.54, 3.26, 22.82], [-14.19, 2.65, 22.46], [-11.75, 5.95, 22.41], [-15.16, 4.61, 21.7], [-0.63, 1.33, 21.72], [-13.39, 6.23, 20.63], [-12.72, 2.99, 20.63], [-14.35, 1.64, 19.82], [-1.56, 4.9, 20.09], [-14.36, 4.32, 19.57], [-11.87, 1.03, 19.53], [-0.04, 6.32, 18.87], [-0.94, 3.01, 18.92]], "largest_force_eV_per_A": 0.025}, "run_times": ["structure search with the learned potential PET-MAD and D3 (216 atoms): 310 s on 16 vCPUs (AMD EPYC).", "r²SCAN+rVV10 relaxation of a slab in our DFT code, 3 runs (96 to 216 atoms): 125 to 865 s each on 16 vCPUs (AMD EPYC).", "r²SCAN+rVV10 single point of a slab in our DFT code, 3 runs (96 to 216 atoms): 68 to 565 s each on 16 vCPUs (AMD EPYC)."]}